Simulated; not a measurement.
{"formula": "Ca2Pt3AgGa4", "space_group": "P-4m2", "property": "plasma frequency and Fermi velocity", "method": {"name": "r²SCAN", "program": "The DFT code and BoltzTraP2 26.3.1", "known_error": "In our tests on 28 metals, its plasma frequencies missed the measured ones by 13% in the median and were mostly too high, most of all in the magnets Fe and FeSn, at 1.7 and 2.6 times the measured."}, "notes": ["BoltzTraP2 interpolated the bands from 680 irreducible k-points. The sums over the Fermi surface are at 300 K, without spin–orbit coupling. The plasma frequency is Drude's, unscreened. All electrons are taken to have one mean free path λ, which isn't calculated. Correlations that make electrons heavier are left out."], "structure": {"cell": {"a": 4.278, "c": 10.461}, "sites": [["Ca", "2g", 0, 0.5, 0.2537], ["Pt", "1a", 0, 0, 0], ["Pt", "2g", 0, 0.5, 0.6308], ["Ag", "1b", 0.5, 0.5, 0], ["Ga", "1c", 0.5, 0.5, 0.5], ["Ga", "1d", 0, 0, 0.5], ["Ga", "2g", 0, 0.5, 0.8659]], "relaxed_in": "r²SCAN", "starting_structure": "a calculated one from the Alexandria database"}, "values": {"plasma_frequency_eV": 4.73, "rms_fermi_velocity_1e5_m_per_s": 5.79, "resistivity_times_mean_free_path_1e-16_ohm_m2": 13.3, "lowest_plasma_frequency_eV": 3.74, "highest_plasma_frequency_eV": 5.16, "resistivity_times_mean_free_path_along_best_axis_1e-16_ohm_m2": 10.9, "resistivity_times_mean_free_path_along_worst_axis_1e-16_ohm_m2": 24.2}, "ground_state": {"method": "r²SCAN", "program": "dft", "energy_above_hull_meV_per_atom": 25, "magnetic_order": "none"}, "notes_on_the_results": {"notes": ["The plasma frequency is 5.16 eV in the ab plane and 3.74 along c, with a root mean square of 4.73. On their own k-mesh, these sums have 0.49 states per eV and atom at the Fermi level.", "The resistivity times λ is 10.9 × 10⁻¹⁶ Ω m² in the ab plane and 24.2 along c, with a harmonic mean of 13.3."]}, "run_times": {"this_property": ["r²SCAN single point with band energies (10 atoms, 256 k-points, bands at 50 k-points): 42 s on 4 vCPUs (AMD EPYC).", "r²SCAN single point with band energies, 6 runs (10 atoms, 256 k-points): from 19 s (bands at 320 k-points) to 37 s (bands at 680 k-points) on 16 vCPUs (AMD EPYC), summing to 2.8 min.", "BoltzTraP2, band interpolation and Boltzmann transport, 4 runs (10 atoms, 10 bands): from 6 s (50 irreducible k-points) to 11 s (680 irreducible k-points) on 4 vCPUs (AMD EPYC), summing to 32 s.", "Together these used 50 vCPU-minutes."]}}